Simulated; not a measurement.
{"formula": "Mn2Co3Zn", "space_group": "Cmmm", "property": "orbital make-up of the electronic states", "method": {"name": "r²SCAN, with Löwdin's projections of the states", "program": "our DFT code", "known_error": "In our tests on 61 crystals, our DFT code and VASP agreed within 0.05 eV on a centre and 1 point on a share nine times in ten, but another choice of orbitals often changes a share by 10 to 60% of itself, and typically moves a centre by 0.1 eV, or by 0.3 for an early metal's d and 0.7 for a metal's p."}, "notes": ["Our DFT code projects the states on free atoms' orbitals, made orthogonal by Löwdin's method, and our own script averages over energy, so counts and shares are approximate.", "A shell's centre is the mean energy of the middle 80% of its filled states, over all its element's atoms, and its marks are the means around their 10% and 90% points. Its count includes its share of the bonds, so a formally empty shell has one too.", "In our tests against measurement (in arXiv:1505.05245 and arXiv:2007.11150), r²SCAN put the d states of Zn and Cd 1.6 to 3.2 eV too high.", "Energies are from the Fermi level, and states are counted down to −12 eV, or −17 for Zn 3d. A shell may have gaps between its marks, so its centre is a mean and needn't be a level. Weight in a distant band can pull a mark far out, and the centre too.", "Densities of states are of both spins, and are converged to about 5%, except beside narrow peaks and in dips. Those at the Fermi level are averaged over about 0.1 eV, so beside a steep edge they take in its tail.", "The rest of the states lies in shells that aren't named, such as most elements' outer s, or in no orbital, as between the atoms. Most metals' empty p shells aren't projected on, so their neighbours' counts and shares take in part of that weight.", "The remaining notes are on the crystal's structure and ground state.", "r²SCAN puts the magnetic metals Cr, Fe and Co too low in energy beside many of their compounds, so one that has been made can seem unstable, most of all where that element is among its competing phases.", "r²SCAN can give a metal moments that are too large, or that the real one lacks, and can choose the wrong order.", "r²SCAN's large moments on Mn made several metals' volumes over 5% too large in our tests."], "structure": {"cell": {"a": 4.029, "b": 11.984, "c": 2.954}, "sites": [["Mn", "4i", 0, 0.3308, 0], ["Co", "2c", 0.5, 0, 0.5], ["Co", "4j", 0, 0.1639, 0.5], ["Zn", "2a", 0, 0, 0]], "relaxed_in": "r²SCAN", "starting_structure": "a calculated one from the Alexandria database"}, "values": {"filled_shells": {"Mn 3d": {"electrons_per_atom": 5.8, "centre_eV": -2.02, "lower_mark_eV": -4.1, "upper_mark_eV": -0.6}, "Co 3d": {"electrons_per_atom": 7.9, "centre_eV": -1.97, "lower_mark_eV": -3.9, "upper_mark_eV": -0.6}, "Zn 3d": {"electrons_per_atom": 9.9, "centre_eV": -7.3, "lower_mark_eV": -7.5, "upper_mark_eV": -6.8}}, "states_at_the_fermi_level_per_eV_per_atom": 0.74, "mean_states_per_eV_per_atom_in_ranges_from_the_fermi_level": {"−1.5 to 0 eV": 1.76, "−0.3 to 0 eV": 0.91, "0 to 0.3 eV": 0.57, "0 to 1.5 eV": 0.39}, "shares_at_the_fermi_level_percent": {"Co 3d": 59, "Mn 3d": 24, "Zn 3d": 1, "the rest": 17}, "states_at_the_fermi_level_per_eV_per_atom_of_its_element": {"Mn 3d": 0.53, "Co 3d": 0.86, "Zn 3d": 0.034}}, "ground_state": {"method": "r²SCAN", "program": "our DFT code", "energy_above_hull_meV_per_atom": 100, "magnetic_order": "ferromagnetic"}, "notes_on_the_results": {"notes": ["Within 1.5 eV of the Fermi level the density of states, per eV and atom and averaged over about 0.1 eV, is highest (2.49) at −1.35 eV. Within 1.5 eV of the Fermi level it is lowest (0.18) at +1.40 eV."]}, "run_times": {"this_property": ["Our DFT code, r²SCAN single point with density of states (6 atoms, 972 k-points, 6,358-point k-mesh for the density of states, spin-polarised): 48 s on 16 vCPUs (AMD EPYC)."]}}